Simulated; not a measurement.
{"formula": "Ba3In4Sn4", "space_group": "Immm", "property": "surface energy and work function", "of": {"face": "(1 2 1)", "termination": "In, with Sn at 0.20 Å beneath it as cut"}, "method": {"name": "r²SCAN on a slab", "program": "dft", "known_error": "In our r²SCAN tests, work functions were 0.2 eV too low on average and up to 0.7 (37 faces of 16 crystals), and five elements' mean surface energies within 21% of measurement; compounds' are untested."}, "notes": ["The surface stress is rough: in our test on one face of a metal, it went from 0.8 to 1.9 N/m with the mesh and the thickness.", "The cut breaks 10.4 Ba–Sn (3.69 to 4.24 Å), 8.7 Ba–In (3.70 to 4.24 Å), 5.2 In–Sn (3.12 to 3.20 Å), 3.5 Ba–Ba (4.51 Å), 1.7 In–In (3.12 Å) and 0.9 Sn–Sn (2.93 Å) bonds per nm², for the two new faces together.", "The slab is bare and stoichiometric. A learned potential (PET-OMat) chose its cut and starting positions, from which r²SCAN relaxed it. A reconstruction may have been missed, and no other thickness was tried.", "The values leave out spin–orbit coupling."], "structure": {"cell": {"a": 5.396, "b": 7.96, "c": 16.853}, "sites": [["Ba", "2a", 0, 0, 0], ["Ba", "4j", 0.5, 0, 0.3742], ["In", "8l", 0, 0.3039, 0.3299], ["Sn", "4h", 0, 0.184, 0.5], ["Sn", "4i", 0, 0, 0.213]], "relaxed_in": "r²SCAN", "starting_structure": "a calculated one from the Alexandria database", "slab": {"atoms": 44, "thickness_A": 12.6, "surface_cell": {"a": 9.7, "b": 12.34, "gamma": 106.2}}}, "values": {"surface_energy_J_per_m2": 0.41, "work_function_eV": 3.48, "tensile_surface_stress_averaged_over_directions_N_per_m": 1.0, "outer_atoms_move_out_from_slab_middle_A": {"In": 0.04}}, "ground_state": {"method": "r²SCAN", "program": "dft", "energy_above_hull_meV_per_atom": 70, "magnetic_order": "none"}, "run_times": {"this_property": ["The learned potential PET-OMat, first guess at the structure, which DFT may not use (11 atoms): 14 s on 4 vCPUs (AMD EPYC).", "The learned potential PET-OMat, screening and relaxations of candidate slabs, 3 runs (at most 112 atoms): from 40 s (1 face) to 6.1 min (13 faces) on 16 vCPUs, summing to 7.8 min.", "r²SCAN relaxation in a fixed cell, 3 runs (cell with vacuum): from 24 s (22 atoms, 35 k-points, 5 steps) to 1.8 min (44 atoms, 12 k-points, 11 steps) on 16 vCPUs (AMD EPYC), summing to 3.0 min.", "r²SCAN single point, 6 runs: from 24 s (11 atoms, 616 k-points) to 96 s (55 atoms, 28 k-points, cell with vacuum) on 16 vCPUs, summing to 5.5 min.", "Together these used 4.4 vCPU-hours.", "These runs were for 3 cuts of its faces together."]}}